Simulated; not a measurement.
{"formula": "SrPb2PuO6", "space_group": "C2/m", "property": "refractive index and optical absorption", "method": {"name": "r²SCAN by independent particles, moved to HSE06's gap, without excitons, local fields, phonons or spin–orbit coupling", "program": "dft", "known_error": "We have no test on magnets, and in our tests on 54 other crystals with direct gaps over 1.2 eV, it missed the refractive index measured below the gap by 3% on average."}, "notes": ["Spin–orbit coupling, which is left out, splits a partly filled f shell, and may change the gap and this spectrum markedly.", "The onsets share the error of HSE06's gap. We have no test on such magnets, and in our tests on four magnetic dioxides of actinides HSE06 missed the measured gap by 0.3 eV on average.", "Coordinates of k are in the reciprocal axes of the conventional cell.", "The remaining notes are on the crystal's structure and ground state.", "A partly filled 5f shell has several states in r²SCAN, and a calculation can end in one that is up to 0.1 eV per atom above the lowest, with another gap and another ranking of the magnetic orders.", "r²SCAN puts the filled 5f levels of plutonium too high and the empty ones too low, so the real gap may be much wider than r²SCAN's, as it was by 1.5 to 2 eV in our tests of three dioxides.", "r²SCAN can choose the wrong magnetic order, or give one to a crystal that really has none."], "caution": "Some of these results are doubtful; see the notes after them.", "values": {"refractive_index_at_long_wavelengths": 2.15, "electronic_permittivity": 4.61, "refractive_index_at_589_nm": 2.23, "refractive_index_at_589_nm_by_polarisation": {"at 9° from c": 2.16, "along b": 2.23, "nearly perpendicular to the bc plane": 2.3}, "birefringence_at_long_wavelengths": 0.128, "birefringence_at_589_nm": 0.137, "abbe_number": 15, "onset_of_direct_absorption_at_1_per_μm_eV": 2.81, "onset_above_band_gap_eV": 0.16, "onset_of_direct_absorption_at_10_per_μm_eV": 3.7, "direct_absorption_at_589_nm_per_μm": 0, "efficiency_of_an_ideal_solar_cell_0.5_μm_thick_by_direct_absorption_percent": 4.9}, "structure": {"cell": {"a": 10.511, "b": 6.014, "c": 6.609, "beta": 124.97}, "sites": [["Sr", "2a", 0, 0, 0], ["Pb", "4i", 0.2437, 0, 0.6722], ["Pu", "2d", 0, 0.5, 0.5], ["O", "4i", 0.2973, 0, 0.2132], ["O", "8j", 0.0803, 0.2534, 0.352]], "relaxed_in": "r²SCAN", "starting_structure": "a calculated one from the Alexandria database"}, "ground_state": {"method": "r²SCAN", "program": "dft", "energy_above_hull_meV_per_atom": 61, "magnetic_order": "ferromagnetic", "kind_of_order_is_decided_in_this_method": false}, "notes_on_the_results": {"notes": ["Every transition is moved up by 1.54 eV, which makes the least direct gap 2.75 eV, as in HSE06. The band gap in HSE06 is 2.66 eV, and without phonons nothing is absorbed between the two.", "The transition across r²SCAN's least direct gap, at the zone-boundary point k = (0, 0, 0.5), is forbidden or nearly so: its Kane energy 2|p|²/m is under 0.01 eV. No transition at that point up to 3.0 eV higher has a mean Kane energy of 1 eV.", "The polarisations' onsets lie close together: their spread, from where one reaches 1 per μm to where all do, is 0.08 eV.", "Up to 10 eV, the mean ε₂, smoothed by 0.1 eV, has peaks of 0.63 at 2.9 eV, 2.0 at 4.3 eV and 6.5 at 7.5 eV.", "Sunlight (AM1.5G) offers 4.4 mA/cm² above the band gap of 2.66 eV, of which a film 500 nm thick on a mirror, with no reflection at its front, absorbs 2.3 by direct transitions. With only the radiative loss of a perfect absorber with that gap, a film's efficiency would be 4.9%. That is as uncertain as the absorption near the edge.", "The shift exceeds the gap that it corrects, so the strength of the absorption near the edge is uncertain. Where that absorption is strong, the index is uncertain too, even at long wavelengths. In a magnet one shift for all transitions is crude, and those within an ion's own shell, which colour many such crystals, are missing. With Pb and Pu, spin–orbit coupling could lower the edge by anything from almost nothing to about 1.2 eV, and no value from this spectrum is corrected for that. If p, d or f levels of Pb and Pu form a band edge, spin–orbit coupling mixes them, which can brighten a weak or forbidden transition, though not one that parity forbids. r²SCAN misplaces the f levels of Pu, so the transitions from or to them are unreliable.", "The remaining notes are on the crystal's structure and ground state.", "The ground state's moments on plutonium are the spins alone, without the orbital moments that spin–orbit coupling brings. The real moments on plutonium, and their order, may be quite different, or they may vanish.", "The magnetic order is undecided, since the lowest states are too close to rank with confidence.", "The gap depends on the order: in r²SCAN and on the same k-points, another state, with opposed spins and no net moment, has a gap that is 0.12 eV wider."]}, "run_times": {"this_property": ["HSE06 single point with band energies, 2 runs (10 atoms, 48 k-points, bands at 4 k-points, spin-polarised): 2.4 to 2.8 min each on 16 vCPUs (Intel Xeon).", "PBEsol+U single point, 2 runs (10 atoms, 16 k-points, spin-polarised): 5 to 12 s each on 4 vCPUs.", "PBEsol+U search for the lowest filling of the orbitals (10 atoms, 16 k-points, spin-polarised, light settings): 28 s on 4 vCPUs (Intel Xeon).", "r²SCAN single point with independent-particle optics, 2 runs (10 atoms, 6×6×6 k-mesh, spin-polarised): 34 s (1 k-point for the optics, 32 empty bands) and 2.7 min (52 empty bands, k·p interpolation between the k-points) on 16 vCPUs (Intel Xeon).", "Together these used 2.3 vCPU-hours."]}}